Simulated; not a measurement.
{"material": "amorphous Ga₀.₇Y₀.₃O₁.₅ on GaAs", "family": "amorphous insulators on silicon, germanium and other cubic channels", "design": {"channel": "GaAs", "host": "Ga", "guest": "Y", "share": 0.3, "nitrogen": 0}, "what": "one periodic stack of amorphous Ga₀.₇Y₀.₃O₁.₅ and GaAs(001), with two interfaces", "formula": "Ga90Y18As40O102", "method": "A stack is periodic, with two abrupt interfaces on GaAs(001), and has no native oxide, interlayer, hydrogen or fixed charge. Both of the channel's faces end in Ga. The insulator has just enough extra anions to take the electrons of the faces' cut bonds. The insulator was melted and quenched between the faces by the learned potential PET-MAD, with every mass set to 25 u, under restraints that keep the channel whole, its back bonds free of anions, the anions apart and the film unpolarised. Then r²SCAN relaxed it for up to about eight steps at one k-point, with the channel's inner planes held, and lined up the two sides by the potentials at their atoms. The insulator's edges are medians over 6 cells of the glass alone, which PET-MAD quenched and r²SCAN relaxed. They are from PBE0 with 1/ε∞ of exact exchange, in one snapshot of PET-MAD's zero-point and 300 K vibrations. The channel's edges are HSE06's at r²SCAN's lattice, with the valence edge raised as spin–orbit coupling raises r²SCAN's. The code is our DFT code, but for the channel's lattice and spin–orbit shift and the glass's ε∞, which are VASP's.", "check_against_measurements": {"summary": "This method failed its check, against internal photoemission from one group on 12 channels and photoemission from seven groups on silicon. Between channels, a change in the insulator's conduction edge over the channel's valence edge was 0.68 eV off (root mean square), where 0.5 was allowed and predicting no change gives 0.70. A change of insulator was 0.69 eV off for electrons, against 0.64, and 0.87 for holes, against 0.92. Without silica, both were about twice as far off as predicting no change. Against internal photoemission, the conduction edges of insulators other than silica lay 0.5 eV too low on silicon, on average, and 0.5 eV too high on germanium. Barriers for holes were 0.7 eV too high on average, and Al₂O₃'s and HfO₂'s on silicon 0.9 to 2.3 eV too high. Nine of the alloy channels weren't compared, SiGe among them. The channel's gap, which the barrier for electrons subtracts, is unchecked, as are the density, the permittivity and the bonds.", "properties": {}}, "caveats": ["The potential feels no long-range field, and it sets where the ions near the interface end up, and so the interface's dipole. Melting eight pairs again in r²SCAN moved their mean barriers by up to 0.7 eV, and the standard errors leave that out.", "A stack has a gap if r²SCAN gives it over 0.3 eV at its one k-point. The others are averaged in, and the mean is unsound if they are the majority.", "By our own rule, a cell is partly crystallised if its cations' strongest Bragg peak is over half a perfect crystal's. Glassy ones have 0.15 to 0.4 of it, and some lie between.", "The hybrid's gaps of these glasses can miss those of real films by about 2 eV either way. Silica's is 9.9 eV against a measured 8.9 (Afanas'ev and Stesmans, 2000)."], "this_stack": {"electron_barrier_ev": 0.604, "hole_barrier_ev": 3.375, "r2scan_gap_at_one_k_point_ev": 1.508}, "mean_of_all_stacks": {"electron_barrier_ev": 0.783, "hole_barrier_ev": 3.196, "percent_with_a_gap": 100.0}, "partly_crystallised": false, "strongest_bragg_peak_of_the_cations": 0.178, "mean_atom_of_the_channel_faces": {"bonds_to_insulator_anions": 2.188, "bonds_to_insulator_cations": 0.25, "bonds_along_the_face": 0.0, "share_with_under_four_bonds": 0.0}, "largest_force_left_ev_angstrom": 0.073, "quench_ps": 13.8, "structure_from_learned_potential": {"lattice_angstrom": [[11.336, 0.0, 0.0], [0.0, 11.336, 0.0], [0.0, 0.0, 33.768]], "sites_fractional": [["Ga", 0.0516, 0.0444, 0.4218], ["Ga", 0.2521, 0.2476, 0.4117], ["Ga", 0.9669, 0.4656, 0.4145], ["Ga", 0.2681, 0.7714, 0.427], ["Ga", 0.5307, 0.0216, 0.413], ["Ga", 0.7664, 0.2482, 0.4222], ["Ga", 0.4645, 0.4593, 0.417], ["Ga", 0.7807, 0.7559, 0.4341], ["As", 0.1163, 0.3685, 0.3734], ["As", 0.3817, 0.1233, 0.3742], ["As", 0.1352, 0.8811, 0.3822], ["As", 0.3701, 0.6253, 0.3819], ["As", 0.6221, 0.3651, 0.3771], ["As", 0.8906, 0.1255, 0.3793], ["As", 0.6332, 0.8587, 0.3816], ["As", 0.87, 0.6271, 0.3794], ["Ga", 0.9966, 0.2451, 0.3327], ["Ga", 0.2511, 0.9982, 0.3354], ["Ga", 0.001, 0.7511, 0.3381], ["Ga", 0.2476, 0.5038, 0.3366], ["Ga", 0.5036, 0.2512, 0.3335], ["Ga", 0.7521, 0.9947, 0.3391], ["Ga", 0.5015, 0.7468, 0.3378], ["Ga", 0.743, 0.4996, 0.3371], ["As", 0.125, 0.125, 0.2938], ["As", 0.375, 0.375, 0.2938], ["As", 0.125, 0.625, 0.2938], ["As", 0.375, 0.875, 0.2938], ["As", 0.625, 0.125, 0.2938], ["As", 0.875, 0.375, 0.2938], ["As", 0.625, 0.625, 0.2938], ["As", 0.875, 0.875, 0.2938], ["Ga", 0.0, 0.0, 0.2518], ["Ga", 0.25, 0.25, 0.2518], ["Ga", 0.0, 0.5, 0.2518], ["Ga", 0.25, 0.75, 0.2518], ["Ga", 0.5, 0.0, 0.2518], ["Ga", 0.75, 0.25, 0.2518], ["Ga", 0.5, 0.5, 0.2518], ["Ga", 0.75, 0.75, 0.2518], ["As", 0.125, 0.375, 0.2098], ["As", 0.375, 0.125, 0.2098], ["As", 0.125, 0.875, 0.2098], ["As", 0.375, 0.625, 0.2098], ["As", 0.625, 0.375, 0.2098], ["As", 0.875, 0.125, 0.2098], ["As", 0.625, 0.875, 0.2098], ["As", 0.875, 0.625, 0.2098], ["Ga", 0.0, 0.25, 0.1679], ["Ga", 0.25, 0.0, 0.1679], ["Ga", 0.0, 0.75, 0.1679], ["Ga", 0.25, 0.5, 0.1679], ["Ga", 0.5, 0.25, 0.1679], ["Ga", 0.75, 0.0, 0.1679], ["Ga", 0.5, 0.75, 0.1679], ["Ga", 0.75, 0.5, 0.1679], ["As", 0.125, 0.125, 0.1259], ["As", 0.375, 0.375, 0.1259], ["As", 0.125, 0.625, 0.1259], ["As", 0.375, 0.875, 0.1259], ["As", 0.625, 0.125, 0.1259], ["As", 0.875, 0.375, 0.1259], ["As", 0.625, 0.625, 0.1259], ["As", 0.875, 0.875, 0.1259], ["Ga", 0.9971, 0.9984, 0.086], ["Ga", 0.2562, 0.2514, 0.0839], ["Ga", 0.9935, 0.5063, 0.0829], ["Ga", 0.244, 0.7571, 0.0855], ["Ga", 0.5019, 0.0031, 0.0829], ["Ga", 0.7481, 0.2524, 0.0831], ["Ga", 0.5036, 0.5024, 0.081], ["Ga", 0.7482, 0.7455, 0.0789], ["As", 0.1299, 0.381, 0.0452], ["As", 0.3867, 0.1375, 0.0393], ["As", 0.1089, 0.8711, 0.0443], ["As", 0.3792, 0.647, 0.0438], ["As", 0.6351, 0.3718, 0.0343], ["As", 0.876, 0.1227, 0.044], ["As", 0.6192, 0.8816, 0.0375], ["As", 0.8775, 0.6187, 0.0332], ["Ga", 0.0218, 0.2351, 0.0078], ["Ga", 0.2346, 0.0126, 0.0121], ["Ga", 0.0094, 0.7443, 0.9875], ["Ga", 0.2324, 0.5363, 0.0097], ["Ga", 0.5307, 0.2356, 0.9888], ["Ga", 0.7405, 0.0212, 0.9986], ["Ga", 0.453, 0.8012, 0.9954], ["Ga", 0.7978, 0.4473, 0.9882], ["O", 0.3673, 0.0042, 0.6024], ["O", 0.0656, 0.8779, 0.9519], ["Y", 0.0692, 0.8037, 0.5652], ["Ga", 0.0414, 0.5478, 0.6129], ["Ga", 0.8179, 0.6912, 0.5302], ["Y", 0.1126, 0.378, 0.6705], ["O", 0.677, 0.9047, 0.8898], ["O", 0.9885, 0.0162, 0.7174], ["O", 0.6492, 0.1284, 0.4237], ["O", 0.0881, 0.7933, 0.6837], ["Ga", 0.718, 0.4861, 0.4712], ["Ga", 0.5412, 0.6683, 0.575], ["O", 0.1151, 0.4132, 0.5996], ["Ga", 0.4306, 0.9372, 0.502], ["O", 0.0272, 0.0002, 0.4755], ["O", 0.6429, 0.4221, 0.7516], ["Y", 0.9332, 0.6992, 0.6722], ["O", 0.437, 0.7349, 0.6128], ["O", 0.5322, 0.8782, 0.7206], ["Y", 0.7224, 0.7816, 0.7404], ["Ga", 0.2031, 0.0106, 0.6095], ["O", 0.7575, 0.6466, 0.479], ["O", 0.5449, 0.6714, 0.8687], ["Ga", 0.5261, 0.874, 0.8209], ["Ga", 0.5136, 0.4867, 0.7263], ["Ga", 0.6814, 0.212, 0.7155], ["O", 0.3089, 0.5222, 0.9615], ["O", 0.543, 0.5086, 0.5836], ["Ga", 0.2691, 0.3228, 0.7446], ["O", 0.5164, 0.0301, 0.8038], ["O", 0.6992, 0.7196, 0.5668], ["O", 0.4081, 0.7961, 0.7912], ["Ga", 0.9121, 0.2917, 0.9213], ["O", 0.9466, 0.7663, 0.4534], ["Ga", 0.941, 0.1513, 0.695], ["O", 0.3792, 0.4419, 0.7542], ["Ga", 0.3539, 0.4008, 0.9291], ["O", 0.9754, 0.6907, 0.6072], ["O", 0.6342, 0.2672, 0.8305], ["O", 0.821, 0.7036, 0.8562], ["O", 0.2634, 0.2293, 0.8537], ["O", 0.7844, 0.199, 0.9011], ["O", 0.3013, 0.5177, 0.5083], ["Ga", 0.0138, 0.359, 0.766], ["Ga", 0.0068, 0.9579, 0.7708], ["O", 0.1892, 0.6938, 0.4678], ["O", 0.9766, 0.2085, 0.5611], ["O", 0.8089, 0.9849, 0.9497], ["O", 0.7684, 0.9138, 0.4608], ["Y", 0.3334, 0.9844, 0.7635], ["Ga", 0.2572, 0.5617, 0.7615], ["Ga", 0.3631, 0.8431, 0.5801], ["O", 0.2762, 0.295, 0.6898], ["O", 0.9233, 0.328, 0.9747], ["O", 0.6329, 0.1176, 0.9699], ["Y", 0.6364, 0.3237, 0.893], ["Ga", 0.2222, 0.8856, 0.935], ["O", 0.7296, 0.2009, 0.7662], ["O", 0.2608, 0.75, 0.9081], ["Ga", 0.8441, 0.3422, 0.6414], ["O", 0.9278, 0.9215, 0.8736], ["O", 0.8261, 0.4077, 0.4379], ["O", 0.1302, 0.6375, 0.9805], ["O", 0.0615, 0.4931, 0.4599], ["O", 0.8211, 0.6196, 0.7194], ["O", 0.1572, 0.3037, 0.5113], ["Ga", 0.6785, 0.6424, 0.8409], ["Y", 0.1553, 0.1051, 0.511], ["O", 0.2343, 0.5796, 0.8131], ["Ga", 0.9152, 0.8794, 0.9258], ["O", 0.1375, 0.1319, 0.9855], ["O", 0.9637, 0.2273, 0.6443], ["O", 0.0988, 0.3124, 0.8072], ["O", 0.7014, 0.4103, 0.5184], ["Y", 0.1606, 0.4027, 0.8634], ["O", 0.4916, 0.3251, 0.9427], ["O", 0.2539, 0.0345, 0.9151], ["Y", 0.349, 0.6748, 0.8546], ["O", 0.5667, 0.6387, 0.7335], ["O", 0.3337, 0.497, 0.8846], ["Ga", 0.1832, 0.1563, 0.8118], ["Ga", 0.7146, 0.3709, 0.7986], ["O", 0.3237, 0.37, 0.4414], ["Ga", 0.9107, 0.8985, 0.4853], ["O", 0.0185, 0.1652, 0.911], ["Ga", 0.555, 0.807, 0.903], ["O", 0.4538, 0.1927, 0.6322], ["O", 0.9297, 0.4799, 0.6495], ["O", 0.2679, 0.1762, 0.763], ["O", 0.1477, 0.4458, 0.74], ["Ga", 0.6916, 0.0614, 0.4748], ["O", 0.3, 0.9378, 0.689], ["O", 0.3374, 0.0597, 0.5227], ["O", 0.9792, 0.6421, 0.5281], ["O", 0.6283, 0.9569, 0.6309], ["O", 0.3727, 0.8175, 0.4678], ["Y", 0.7897, 0.2469, 0.5363], ["O", 0.2559, 0.7842, 0.5415], ["O", 0.4405, 0.8765, 0.8681], ["Ga", 0.202, 0.6131, 0.9308], ["Y", 0.4896, 0.4515, 0.5227], ["O", 0.3202, 0.8988, 0.9803], ["O", 0.2156, 0.316, 0.9262], ["O", 0.4761, 0.6496, 0.5251], ["O", 0.2688, 0.0133, 0.8206], ["Y", 0.6933, 0.9232, 0.5695], ["O", 0.7699, 0.4501, 0.9336], ["O", 0.8788, 0.861, 0.782], ["O", 0.5578, 0.1372, 0.8913], ["Ga", 0.43, 0.2673, 0.6797], ["O", 0.7016, 0.4827, 0.8402], ["Ga", 0.7848, 0.4669, 0.7266], ["O", 0.1482, 0.569, 0.6553], ["Y", 0.4741, 0.0006, 0.6652], ["O", 0.5177, 0.7534, 0.9503], ["Ga", 0.6526, 0.1196, 0.8074], ["O", 0.802, 0.1915, 0.4736], ["O", 0.9027, 0.7234, 0.9432], ["O", 0.8052, 0.8394, 0.6843], ["O", 0.7806, 0.1103, 0.6864], ["O", 0.0041, 0.2836, 0.7177], ["O", 0.2109, 0.8405, 0.612], ["O", 0.8642, 0.4173, 0.7729], ["O", 0.556, 0.484, 0.4607], ["O", 0.5067, 0.4117, 0.6771], ["O", 0.7677, 0.0295, 0.8292], ["O", 0.7481, 0.3071, 0.6007], ["Ga", 0.4504, 0.7491, 0.7402], ["Y", 0.258, 0.7262, 0.6627], ["Ga", 0.1668, 0.1633, 0.9315], ["Ga", 0.8111, 0.8646, 0.8363], ["O", 0.0913, 0.5658, 0.8961], ["Ga", 0.3266, 0.6852, 0.5049], ["O", 0.5264, 0.1613, 0.7073], ["O", 0.6615, 0.7883, 0.807], ["O", 0.1663, 0.1459, 0.4432], ["Ga", 0.206, 0.4265, 0.4787], ["Ga", 0.6826, 0.057, 0.9154], ["O", 0.8758, 0.8511, 0.536], ["Y", 0.5651, 0.3488, 0.6123], ["Ga", 0.1166, 0.2982, 0.5642], ["Y", 0.9, 0.5709, 0.8979], ["O", 0.9558, 0.3844, 0.8795], ["O", 0.0309, 0.0839, 0.805], ["Y", 0.3843, 0.0784, 0.8675], ["O", 0.5, 0.8846, 0.5485], ["O", 0.7587, 0.3458, 0.6894], ["O", 0.1559, 0.9167, 0.7529], ["Y", 0.924, 0.1078, 0.8575], ["O", 0.0844, 0.9983, 0.5677], ["O", 0.8537, 0.9978, 0.6096], ["O", 0.222, 0.1813, 0.5813], ["O", 0.6989, 0.0746, 0.531], ["Ga", 0.771, 0.9725, 0.6564], ["Ga", 0.1305, 0.9458, 0.6969], ["O", 0.3161, 0.6669, 0.7238], ["Ga", 0.0371, 0.6481, 0.4769], ["O", 0.4748, 0.2776, 0.5571], ["Ga", 0.9817, 0.0953, 0.6046], ["Ga", 0.3839, 0.1512, 0.5718], ["O", 0.5325, 0.0056, 0.4682], ["O", 0.0968, 0.0469, 0.6479]]}, "structure_after_r2scan": {"lattice_angstrom": [[11.336, 0.0, 0.0], [0.0, 11.336, 0.0], [0.0, 0.0, 33.768]], "sites_fractional": [["Ga", 0.0462, 0.0437, 0.4217], ["Ga", 0.2464, 0.2489, 0.4121], ["Ga", 0.9606, 0.4665, 0.4156], ["Ga", 0.2622, 0.7685, 0.4274], ["Ga", 0.5277, 0.0254, 0.4133], ["Ga", 0.7618, 0.2501, 0.4244], ["Ga", 0.4586, 0.4596, 0.4182], ["Ga", 0.7722, 0.7587, 0.4345], ["As", 0.1116, 0.3711, 0.3742], ["As", 0.3782, 0.1256, 0.3748], ["As", 0.1324, 0.8815, 0.3826], ["As", 0.3673, 0.6258, 0.3825], ["As", 0.6183, 0.3676, 0.3781], ["As", 0.8862, 0.128, 0.3805], ["As", 0.6306, 0.8619, 0.382], ["As", 0.8666, 0.6284, 0.3801], ["Ga", 0.9953, 0.2442, 0.3332], ["Ga", 0.25, 0.9977, 0.3356], ["Ga", 0.0001, 0.7504, 0.3383], ["Ga", 0.2466, 0.5031, 0.3368], ["Ga", 0.5027, 0.2512, 0.3338], ["Ga", 0.7518, 0.9959, 0.3391], ["Ga", 0.5004, 0.7467, 0.3379], ["Ga", 0.7421, 0.4993, 0.3372], ["As", 0.125, 0.125, 0.2938], ["As", 0.375, 0.375, 0.2938], ["As", 0.125, 0.625, 0.2938], ["As", 0.375, 0.875, 0.2938], ["As", 0.625, 0.125, 0.2938], ["As", 0.875, 0.375, 0.2938], ["As", 0.625, 0.625, 0.2938], ["As", 0.875, 0.875, 0.2938], ["Ga", 0.0, 0.0, 0.2518], ["Ga", 0.25, 0.25, 0.2518], ["Ga", 0.0, 0.5, 0.2518], ["Ga", 0.25, 0.75, 0.2518], ["Ga", 0.5, 0.0, 0.2518], ["Ga", 0.75, 0.25, 0.2518], ["Ga", 0.5, 0.5, 0.2518], ["Ga", 0.75, 0.75, 0.2518], ["As", 0.125, 0.375, 0.2098], ["As", 0.375, 0.125, 0.2098], ["As", 0.125, 0.875, 0.2098], ["As", 0.375, 0.625, 0.2098], ["As", 0.625, 0.375, 0.2098], ["As", 0.875, 0.125, 0.2098], ["As", 0.625, 0.875, 0.2098], ["As", 0.875, 0.625, 0.2098], ["Ga", 0.0, 0.25, 0.1679], ["Ga", 0.25, 0.0, 0.1679], ["Ga", 0.0, 0.75, 0.1679], ["Ga", 0.25, 0.5, 0.1679], ["Ga", 0.5, 0.25, 0.1679], ["Ga", 0.75, 0.0, 0.1679], ["Ga", 0.5, 0.75, 0.1679], ["Ga", 0.75, 0.5, 0.1679], ["As", 0.125, 0.125, 0.1259], ["As", 0.375, 0.375, 0.1259], ["As", 0.125, 0.625, 0.1259], ["As", 0.375, 0.875, 0.1259], ["As", 0.625, 0.125, 0.1259], ["As", 0.875, 0.375, 0.1259], ["As", 0.625, 0.625, 0.1259], ["As", 0.875, 0.875, 0.1259], ["Ga", 0.9989, 0.9962, 0.0859], ["Ga", 0.2567, 0.2499, 0.0841], ["Ga", 0.9946, 0.5046, 0.0828], ["Ga", 0.2444, 0.7556, 0.0855], ["Ga", 0.503, 0.0011, 0.083], ["Ga", 0.7489, 0.251, 0.0829], ["Ga", 0.5052, 0.5003, 0.081], ["Ga", 0.7473, 0.7446, 0.0792], ["As", 0.1293, 0.3769, 0.045], ["As", 0.3852, 0.133, 0.0396], ["As", 0.107, 0.8658, 0.0439], ["As", 0.3784, 0.6419, 0.0439], ["As", 0.635, 0.3689, 0.0338], ["As", 0.8757, 0.1191, 0.0441], ["As", 0.6171, 0.8764, 0.0376], ["As", 0.8733, 0.614, 0.033], ["Ga", 0.0223, 0.2296, 0.0078], ["Ga", 0.2339, 0.007, 0.0124], ["Ga", 0.0021, 0.7351, 0.9872], ["Ga", 0.2314, 0.5314, 0.0097], ["Ga", 0.5272, 0.2291, 0.99], ["Ga", 0.7401, 0.0156, 0.9997], ["Ga", 0.4489, 0.7936, 0.9961], ["Ga", 0.7997, 0.4391, 0.9881], ["O", 0.3602, 0.0121, 0.6008], ["O", 0.0577, 0.8667, 0.9522], ["Y", 0.0575, 0.8078, 0.5663], ["Ga", 0.0287, 0.5509, 0.6123], ["Ga", 0.8069, 0.6947, 0.5308], ["Y", 0.1013, 0.3953, 0.6747], ["O", 0.6699, 0.8965, 0.8924], ["O", 0.9814, 0.0296, 0.7176], ["O", 0.6417, 0.1346, 0.4262], ["O", 0.0788, 0.807, 0.6839], ["Ga", 0.7097, 0.4882, 0.4725], ["Ga", 0.5318, 0.6677, 0.5777], ["O", 0.1086, 0.418, 0.6007], ["Ga", 0.4233, 0.9347, 0.5011], ["O", 0.019, 0.0012, 0.4757], ["O", 0.627, 0.4201, 0.7559], ["Y", 0.9315, 0.6978, 0.6749], ["O", 0.4283, 0.7416, 0.6142], ["O", 0.5158, 0.8776, 0.724], ["Y", 0.7116, 0.7804, 0.7398], ["Ga", 0.1948, 0.0197, 0.6074], ["O", 0.7466, 0.6497, 0.4799], ["O", 0.5402, 0.6656, 0.8684], ["Ga", 0.5221, 0.8648, 0.823], ["Ga", 0.4942, 0.4834, 0.7313], ["Ga", 0.6649, 0.2133, 0.7178], ["O", 0.3016, 0.5138, 0.9603], ["O", 0.528, 0.508, 0.5875], ["Ga", 0.2563, 0.3142, 0.7576], ["O", 0.5128, 0.0212, 0.8061], ["O", 0.6888, 0.7208, 0.5681], ["O", 0.4061, 0.7839, 0.7937], ["Ga", 0.906, 0.2865, 0.9214], ["O", 0.9369, 0.7686, 0.4549], ["Ga", 0.9237, 0.1645, 0.6981], ["O", 0.354, 0.4481, 0.7586], ["Ga", 0.3501, 0.3936, 0.9283], ["O", 0.9642, 0.6956, 0.6085], ["O", 0.6265, 0.2601, 0.8331], ["O", 0.8192, 0.6972, 0.855], ["O", 0.2378, 0.2079, 0.8536], ["O", 0.7783, 0.1886, 0.9025], ["O", 0.2935, 0.5173, 0.5096], ["Ga", 0.0064, 0.3923, 0.7635], ["Ga", 0.9991, 0.9619, 0.7691], ["O", 0.1805, 0.6939, 0.4683], ["O", 0.9642, 0.2171, 0.5641], ["O", 0.8049, 0.9734, 0.9509], ["O", 0.7585, 0.9168, 0.4624], ["Y", 0.3396, 0.9742, 0.7621], ["Ga", 0.2292, 0.5714, 0.7606], ["Ga", 0.354, 0.8462, 0.5801], ["O", 0.2528, 0.3017, 0.7014], ["O", 0.925, 0.3239, 0.9749], ["O", 0.6312, 0.1118, 0.9715], ["Y", 0.6304, 0.3136, 0.8953], ["Ga", 0.2152, 0.8746, 0.936], ["O", 0.7198, 0.2005, 0.7681], ["O", 0.2503, 0.7394, 0.9081], ["Ga", 0.829, 0.3464, 0.643], ["O", 0.9231, 0.9143, 0.8737], ["O", 0.8191, 0.4104, 0.4396], ["O", 0.126, 0.6309, 0.9814], ["O", 0.0532, 0.4944, 0.4613], ["O", 0.8072, 0.6194, 0.7201], ["O", 0.1451, 0.3076, 0.5117], ["Ga", 0.6746, 0.6373, 0.8411], ["Y", 0.1427, 0.1101, 0.5101], ["O", 0.218, 0.5884, 0.8131], ["Ga", 0.9072, 0.8672, 0.9255], ["O", 0.1387, 0.127, 0.986], ["O", 0.9462, 0.2302, 0.6468], ["O", 0.13, 0.3393, 0.7935], ["O", 0.6933, 0.4162, 0.5207], ["Y", 0.1584, 0.391, 0.8616], ["O", 0.4879, 0.3204, 0.944], ["O", 0.2456, 0.0227, 0.9153], ["Y", 0.3405, 0.6684, 0.8539], ["O", 0.5571, 0.6332, 0.7344], ["O", 0.3305, 0.4818, 0.8817], ["Ga", 0.1836, 0.1209, 0.8119], ["Ga", 0.7066, 0.3651, 0.8013], ["O", 0.3169, 0.3715, 0.4424], ["Ga", 0.9012, 0.9017, 0.4861], ["O", 0.0095, 0.1551, 0.914], ["Ga", 0.5492, 0.7968, 0.9045], ["O", 0.4304, 0.1986, 0.6394], ["O", 0.9181, 0.4825, 0.6492], ["O", 0.2829, 0.1617, 0.7684], ["O", 0.1, 0.5012, 0.7344], ["Ga", 0.6833, 0.0643, 0.4766], ["O", 0.2932, 0.9449, 0.6887], ["O", 0.3264, 0.0592, 0.5199], ["O", 0.9686, 0.6455, 0.5289], ["O", 0.6198, 0.9606, 0.6328], ["O", 0.3665, 0.8124, 0.469], ["Y", 0.7761, 0.251, 0.539], ["O", 0.2451, 0.7827, 0.5427], ["O", 0.4356, 0.8685, 0.8702], ["Ga", 0.191, 0.6039, 0.9312], ["Y", 0.4824, 0.4531, 0.525], ["O", 0.3163, 0.8907, 0.9805], ["O", 0.2152, 0.3042, 0.9245], ["O", 0.4658, 0.6494, 0.528], ["O", 0.2711, 0.986, 0.8215], ["Y", 0.6838, 0.925, 0.571], ["O", 0.7737, 0.4347, 0.9326], ["O", 0.8758, 0.8608, 0.7808], ["O", 0.5489, 0.1272, 0.8937], ["Ga", 0.4047, 0.2681, 0.6873], ["O", 0.6997, 0.4773, 0.8431], ["Ga", 0.7659, 0.469, 0.7292], ["O", 0.1341, 0.5825, 0.6545], ["Y", 0.4617, 0.0111, 0.6639], ["O", 0.5116, 0.7397, 0.9513], ["Ga", 0.6468, 0.1137, 0.8091], ["O", 0.7943, 0.1945, 0.4765], ["O", 0.8983, 0.709, 0.9411], ["O", 0.7982, 0.8396, 0.6853], ["O", 0.766, 0.111, 0.69], ["O", 0.9889, 0.298, 0.7192], ["O", 0.203, 0.85, 0.612], ["O", 0.8513, 0.422, 0.7753], ["O", 0.5476, 0.4822, 0.4627], ["O", 0.4852, 0.4102, 0.6824], ["O", 0.7635, 0.0233, 0.8302], ["O", 0.7282, 0.3082, 0.6038], ["Ga", 0.442, 0.742, 0.7419], ["Y", 0.2474, 0.737, 0.6633], ["Ga", 0.1613, 0.154, 0.9313], ["Ga", 0.8117, 0.8581, 0.8347], ["O", 0.0842, 0.5465, 0.8971], ["Ga", 0.3169, 0.6841, 0.506], ["O", 0.5103, 0.1615, 0.712], ["O", 0.6594, 0.7837, 0.8075], ["O", 0.1594, 0.147, 0.4433], ["Ga", 0.1986, 0.4285, 0.4788], ["Ga", 0.6758, 0.0477, 0.9173], ["O", 0.8647, 0.8542, 0.5369], ["Y", 0.5446, 0.3481, 0.6173], ["Ga", 0.1065, 0.3034, 0.5648], ["Y", 0.8943, 0.5587, 0.8952], ["O", 0.9537, 0.3632, 0.8753], ["O", 0.0252, 0.0857, 0.8056], ["Y", 0.3785, 0.064, 0.8688], ["O", 0.4903, 0.8886, 0.5487], ["O", 0.7414, 0.3486, 0.6914], ["O", 0.151, 0.9301, 0.7521], ["Y", 0.9181, 0.1022, 0.8597], ["O", 0.0715, 0.0034, 0.5677], ["O", 0.8448, 0.0016, 0.6115], ["O", 0.2137, 0.1839, 0.5787], ["O", 0.6871, 0.0768, 0.5331], ["Ga", 0.7632, 0.9748, 0.6583], ["Ga", 0.1236, 0.9599, 0.696], ["O", 0.304, 0.6727, 0.7242], ["Ga", 0.028, 0.6502, 0.4776], ["O", 0.4674, 0.276, 0.56], ["Ga", 0.9709, 0.1019, 0.6066], ["Ga", 0.3728, 0.1482, 0.5661], ["O", 0.5253, 0.0056, 0.4684], ["O", 0.0937, 0.0574, 0.6472]]}, "definitions": "The barrier for holes is the channel's valence edge less the insulator's, and that for electrons is the insulator's conduction edge less the channel's. By our own rule, the glass's valence edge passes over one filled level for every 20 anions, which in oxides usually puts it 0.2 to 0.7 eV under the highest, and with nitrogen can put it further. Its conduction edge passes over up to as many empty levels that are spread over fewer than ten atoms.", "run_times": ["r²SCAN and HSE06 on the channel's crystal in our DFT code (8 atoms): 46 s on 16 vCPUs (Intel Xeon).", "melt, quench and vibrations of the glass with PET-MAD, 6 runs (115 atoms): 2,493 to 2,581 s each on 4 vCPUs (AMD EPYC).", "r²SCAN relaxation of the glass in our DFT code, 6 runs (115 atoms): 159 to 598 s each on 16 vCPUs (AMD EPYC, Intel Xeon).", "levels of the glass in our DFT code, once with HSE06 and twice with dielectric-dependent PBE0, 6 runs (115 atoms): 374 to 650 s each on 16 vCPUs (AMD EPYC).", "melt and quench of the insulator on the channel with PET-MAD, 10 runs (250 atoms): 630 to 1,805 s each on 16 vCPUs (AMD EPYC, Intel Xeon).", "r²SCAN relaxation of the stack in our DFT code, 10 runs (250 atoms): 332 to 752 s each on 16 vCPUs (AMD EPYC, Intel Xeon)."]}